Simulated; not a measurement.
{"material": "amorphous Si₉₁Y₉ oxynitride with 17% N", "nominal_atomic_percent": {"N": 10.93, "O": 53.38, "Si": 32.48, "Y": 3.21}, "how_its_cells_were_made": "The learned potential PET-MAD-S 1.6 cooled 6 melts of about 100 atoms (starting temperature 4000 to 4400 K) at 87 to 96 K/ps, with its pressure corrected to DFT's, to 45% of their starting temperature, and then to 300 K in a few ps. VASP, in r²SCAN+rVV10 without spin, then relaxed each glass's atoms and volume at 0 K. Springs kept the hot anions from pairing. So fast a quench leaves more disorder than a real glass has, and the composition may really crystallise or unmix.", "cell": "Number 5 of 6. One cell's values scatter about the glass's.", "atoms_in_the_cell": {"N": 10, "O": 53, "Si": 31, "Y": 4}, "structure": {"method": "A learned potential's quench, last relaxed in r²SCAN+rVV10 by our DFT code.", "cubic_cell_side_angstrom": 11.095, "positions_angstrom": {"N": [[5.6, 10.42, 9.23], [5.35, 5.74, 7.95], [4.01, 2.92, 1.26], [8.06, 3.39, 1.38], [8.51, 6.67, 7.52], [3.21, 1.08, 10.02], [2.27, 4.7, 0.11], [5.03, 10.52, 0.56], [8.19, 5.89, 0.03], [10.6, 4.14, 0.57]], "O": [[0.34, 5.4, 4.11], [7.81, 0.71, 2.77], [5.22, 5.2, 3.11], [2.75, 8.14, 7.66], [9.2, 8.35, 9.53], [8.86, 8.26, 1.34], [5.31, 9.85, 6.4], [8.51, 1.17, 8.75], [7.8, 10.81, 10.9], [0.27, 3.02, 9.12], [6.68, 0.78, 7.1], [0.84, 9.03, 9.32], [4.47, 3.88, 9.77], [7.35, 9.78, 4.68], [10.91, 2.78, 4.83], [10.28, 10.72, 9.75], [2.65, 7.82, 4.43], [9.53, 9.9, 3.2], [6.24, 2.8, 3.09], [10.29, 4.69, 6.97], [3.97, 7.32, 2.13], [2.7, 0.53, 1.39], [9.9, 9.24, 7.43], [10.73, 7.65, 3.07], [0.01, 7.04, 6.37], [4.95, 5.55, 0.52], [4.03, 3.44, 7.01], [6.76, 8.37, 10.89], [8.73, 2.52, 6.57], [8.52, 2.96, 3.97], [9.24, 0.63, 4.94], [1.36, 2.28, 0.45], [6.88, 3.22, 8.33], [1.33, 3.6, 2.68], [9.27, 5.51, 2.51], [3.07, 9.59, 10.02], [7.36, 9.26, 7.77], [4.0, 3.01, 4.25], [5.09, 8.89, 3.89], [4.65, 0.84, 2.94], [0.12, 9.53, 1.2], [6.11, 7.44, 5.72], [6.68, 6.96, 2.0], [9.14, 6.17, 4.9], [2.34, 7.11, 10.12], [4.11, 5.55, 5.58], [0.35, 5.63, 9.21], [6.65, 4.87, 5.69], [9.28, 4.01, 9.38], [2.02, 4.1, 5.35], [9.74, 1.65, 10.97], [2.69, 5.14, 8.42], [3.15, 9.66, 2.58]], "Si": [[10.26, 3.06, 10.39], [2.37, 8.4, 9.15], [3.65, 8.34, 3.35], [8.94, 0.53, 10.11], [9.39, 2.22, 5.13], [3.99, 4.3, 0.18], [1.1, 3.8, 1.07], [1.88, 5.61, 9.78], [4.68, 2.47, 2.86], [6.4, 9.96, 10.74], [10.66, 4.39, 8.49], [4.05, 10.82, 1.94], [10.12, 8.86, 2.15], [5.64, 5.96, 6.3], [7.69, 7.34, 0.71], [8.41, 10.77, 3.91], [3.66, 3.95, 5.51], [4.19, 10.84, 10.1], [6.0, 8.98, 5.2], [6.21, 10.41, 7.63], [7.62, 2.0, 7.66], [8.6, 8.27, 7.94], [0.86, 3.87, 4.23], [5.17, 6.28, 1.96], [4.24, 4.52, 8.26], [9.75, 6.22, 6.48], [10.4, 9.29, 8.97], [10.18, 6.27, 3.63], [2.97, 1.81, 0.39], [7.74, 2.34, 2.59], [8.98, 4.75, 1.04]], "Y": [[7.32, 5.2, 9.03], [7.25, 4.97, 3.72], [2.09, 6.78, 6.13], [1.16, 10.74, 10.99]]}}, "density": {"method": "The volume that VASP's r²SCAN+rVV10 gave after the learned potential's quench.", "known_error": "It was 4% from the measured density (root mean square) in 45 oxide glasses and dense films.", "g_per_cm3": 2.69}, "thermal_conductivity": {"method": "Calculated by the harmonic theory of Allen and Feldman, in r²SCAN+rVV10 without spin, by our plane-wave PAW DFT code. That relaxed the cell's atoms again at its volume, to 0.003 eV/Å, and found its force constants by perturbation theory, at 500 eV and Γ. They were interpolated to 4×4×4 wavevectors, with the long-ranged forces of the Born charges. A mode's diffusivity sums its couplings to the others by the heat flux, and we gave that sum's delta function a Gaussian's standard deviation of 1.5 meV, which is four spacings of the lower half of the modes. The modes have Bose–Einstein statistics, and the structure is frozen at every temperature. Anharmonicity, the long free paths of sound waves, any electrons' heat and a film's interfaces are left out.", "known_error": "It usually reads low, and it failed its check on films. For about 55 bulk oxide glasses at room temperature, it gave a median 0.8 of the measured value, and 0.65 to 1.1 for eight in ten. About a quarter of those were measured as diffusivities, which we multiplied by our own heat capacities. For 19 oxide and nitride films the median was 0.8 too, but that range was 0.5 to 1.6, and it predicted the changes between one laboratory's films no better than assuming none. In–Zn and In–Ga–Zn oxides read 0.45 to 0.75, and no oxide of Hf or Zr could be checked. Other temperatures are nearly unchecked, and the cold values can be much lower still, as Si₃N₄'s was at 100 K.", "at_300_k_w_per_m_k": 0.866, "along_x_y_and_z_at_300_k_w_per_m_k": [0.789, 0.995, 0.814], "by_temperature_w_per_m_k": {"100 K": 0.41, "150 K": 0.581, "200 K": 0.704, "250 K": 0.796, "300 K": 0.866, "400 K": 0.963, "500 K": 1.03, "600 K": 1.07}}, "dielectric_response": {"method": "Perturbation theory in r²SCAN+rVV10 by our DFT code, on a shifted 2×2×2 mesh, with the ions' part from the harmonic modes at Γ. One soft mode can dominate that part in a cell.", "known_error": "These weren't themselves checked against measurements. In 356 oxide cells both constants were a median 2% above those of a method in VASP, whose static constant erred by about 25% against measured oxides. That one was 1.6 to 1.8 times too high for five of nine films with much La or Zr, and only 0.4 to 0.6 of the four highest measured constants, those of Nb₂O₅, SrTa₂O₆, LaLuO₃ and a bismuth borate.", "electronic_dielectric_constant": 2.6, "static_dielectric_constant": 5.7, "mean_born_charges_e": {"N": -2.07, "O": -1.76, "Si": 3.22, "Y": 3.55}}, "run_times": ["r²SCAN+rVV10 relaxation, perturbation theory with a field and Allen–Feldman sums in our DFT code (98 atoms): 431 s on 16 vCPUs (AMD EPYC)."]}